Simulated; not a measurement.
{"formula": "K2CrPN4", "space_group": "I-4", "property": "plasma frequency and Fermi velocity", "method": {"name": "r²SCAN", "program": "The DFT code and BoltzTraP2 26.3.1", "known_error": "In our tests on 28 metals, its plasma frequencies missed the measured ones by 13% in the median and were mostly too high, most of all in the magnets Fe and FeSn, at 1.7 and 2.6 times the measured."}, "notes": ["BoltzTraP2 interpolated the bands from 657 irreducible k-points. The sums over the Fermi surface are at 300 K, without spin–orbit coupling. The plasma frequency is Drude's, unscreened. All electrons are taken to have one mean free path λ, which isn't calculated. Correlations that make electrons heavier are left out.", "These are the figures of the magnetic order that is given, and can change much with that order.", "The remaining notes are on the crystal's structure and ground state.", "r²SCAN can give a metal moments that are too large, or that the real one lacks, and can choose the wrong order."], "caution": "Some of these results are doubtful; see the notes after them.", "values": {"plasma_frequency_eV": 0.65, "rms_fermi_velocity_1e5_m_per_s": 1.96, "resistivity_times_mean_free_path_1e-16_ohm_m2": 244, "lowest_plasma_frequency_eV": 0.43, "highest_plasma_frequency_eV": 0.73, "resistivity_times_mean_free_path_along_best_axis_1e-16_ohm_m2": 201, "resistivity_times_mean_free_path_along_worst_axis_1e-16_ohm_m2": 430, "spin_polarisation_of_current_percent": 100}, "structure": {"cell": {"a": 5.435, "c": 7.714}, "sites": [["K", "2a", 0, 0, 0], ["K", "2c", 0, 0.5, 0.25], ["Cr", "2b", 0, 0, 0.5], ["P", "2d", 0, 0.5, 0.75], ["N", "8g", 0.0627, 0.2609, 0.6307]], "relaxed_in": "r²SCAN", "starting_structure": "a calculated one from the Open Quantum Materials Database"}, "ground_state": {"method": "r²SCAN", "program": "dft", "energy_above_hull_meV_per_atom": 31, "magnetic_order": "ferromagnetic"}, "notes_on_the_results": {"notes": ["The plasma frequency is 0.73 eV in the ab plane and 0.43 along c, with a root mean square of 0.65.", "The resistivity times λ is 201 × 10⁻¹⁶ Ω m² in the ab plane and 430 along c, with a harmonic mean of 244.", "The mean plasma frequency is 0.65 eV for the majority spin and 0.00 eV for the minority spin, which add in squares. In these sums the two spins have 0.06 and 0.00 states per eV and atom. With one relaxation time, the current's spin polarisation is 100%, in favour of the majority spin.", "In this method it has few carriers, whose number rests on a slight overlap of the bands, so these figures are only rough.", "The remaining notes are on the crystal's structure and ground state.", "The Cr ions lie on a symmetry axis and, by a rough count from the net moment, may have their d level partly filled, and no run started from a Jahn–Teller distortion that alternates from ion to ion. So r²SCAN could have missed a gap that needs such a distortion, or an order of the orbitals or charges.", "The ground state's bands, in r²SCAN, touch or overlap only slightly, and that functional can close a real gap."]}, "run_times": {"this_property": ["r²SCAN single point with band energies, 5 runs (8 atoms, 9×9×9 k-mesh, spin-polarised): from 23 s (bands at 105 k-points) to 42 s (bands at 320 k-points) on 16 vCPUs (Intel Xeon), summing to 3.0 min.", "BoltzTraP2, band interpolation and Boltzmann transport, 3 runs (8 atoms, 2 bands): from 2 s (105 irreducible k-points) to 4 s (657 irreducible k-points) on 4 vCPUs (Intel Xeon), summing to 9 s.", "Together these used 48 vCPU-minutes."]}}